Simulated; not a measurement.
{"formula": "Y6RhIr5", "space_group": "Cmmm", "property": "electric field gradients and quadrupole couplings", "method": {"name": "r²SCAN", "program": "dft", "known_error": "These runs use the DFT code's usual PAW data, as the ground state did."}, "notes": ["The gradients are for atoms at rest. Vzz is the tensor's principal value of largest size. A coupling is the size of eQVzz/h, for the isotope's tabulated quadrupole moment Q (Stone, IAEA, INDC(NDS)-0833, 2021). A site's number counts its element's sites in the structure's order.", "Spin–orbit coupling is left out, which can move the gradients at and beside Ir. In our tests it moved some heavy elements' by next to nothing, and Bi's in Bi₂Se₃ by over half.", "The gradients are those of the magnetic state, whose order, uneven filling of the orbitals or slight distortion can give a site a gradient or an asymmetry that the structure's symmetry forbids. Where it makes a site's atoms differ, the largest is given. An NQR line leaves out the hyperfine field of that order, which would split it."], "caution": "Some of these results are doubtful; see the notes after them.", "structure": {"cell": {"a": 4.818, "b": 14.461, "c": 6.87}, "sites": [["Y", "4k", 0, 0, 0.2505], ["Y", "8n", 0, 0.3331, 0.2499], ["Rh", "2b", 0.5, 0, 0], ["Ir", "2c", 0.5, 0, 0.5], ["Ir", "4i", 0, 0.1659, 0], ["Ir", "4j", 0, 0.1669, 0.5]], "relaxed_in": "r²SCAN", "starting_structure": "a calculated one from the Alexandria database"}, "values": {"sites": {"Y1": {"Vzz_1e21_V_per_m2": 1.35, "asymmetry": 0.25}, "Y2": {"Vzz_1e21_V_per_m2": 1.09, "asymmetry": 0.42}, "Rh": {"Vzz_1e21_V_per_m2": -0.68, "asymmetry": 0.99}, "Ir1": {"Vzz_1e21_V_per_m2": -1.38, "asymmetry": 0.99, "isotope": "191Ir", "quadrupole_coupling_size_MHz": 27.2, "highest_NQR_line_MHz": 15.6}, "Ir2": {"Vzz_1e21_V_per_m2": -2.95, "asymmetry": 0.56, "Vzz_axis": "at 57° to its shortest bond (to Y)", "isotope": "191Ir", "quadrupole_coupling_size_MHz": 58.2, "highest_NQR_line_MHz": 30.6}, "Ir3": {"Vzz_1e21_V_per_m2": -2.3, "asymmetry": 0.41, "Vzz_axis": "at 54° to its shortest bond (to Y)", "isotope": "191Ir", "quadrupole_coupling_size_MHz": 45.4, "highest_NQR_line_MHz": 23.3}}}, "ground_state": {"method": "r²SCAN", "program": "dft", "energy_above_hull_meV_per_atom": 1, "magnetic_order": "antiferromagnetic", "kind_of_order_is_decided_in_this_method": false}, "notes_on_the_results": {"notes": ["At Ir1, a coarser mesh of k-points changes the gradient by 9%.", "At Ir2, a coarser mesh of k-points changes the gradient by 9%.", "By Löwdin's projections in the DFT code, Ir1's d orbitals hold 8.14 electrons, and dxy + dx²−y² − (dxz + dyz)/2 − dz² is +0.02, with z along the axis of Vzz; Ir2's d orbitals hold 8.15 electrons, and dxy + dx²−y² − (dxz + dyz)/2 − dz² is 0.00, with z along the axis of Vzz; Ir3's d orbitals hold 8.13 electrons, and dxy + dx²−y² − (dxz + dyz)/2 − dz² is +0.01, with z along the axis of Vzz. These counts move charge from anions to cations, so they compare only between sites with like neighbours, and to about 0.03 electron. A positive imbalance makes Vzz more positive, but uneven p orbitals, which aren't counted, often outweigh it.", "The gradient at Ir1, Ir2 and Ir3 is less sure than the known error says.", "At Y1, Y2 and Rh, a coarser mesh of k-points may change the gradient by up to a quarter, or by 0.04 × 10²¹ V/m² where it is small.", "Where the asymmetry is near 1, Vzz's sign and axis say little.", "The remaining notes are on the crystal's structure and ground state.", "The magnetic order is undecided, since the lowest states are too close to rank with confidence. DFT often gives a metal weak moments that the real one lacks, so this one's may not be real.", "In its magnetic order, a distortion strains the crystal by up to 0.5%, which is averaged out in the structure that is given."]}, "run_times": {"this_property": ["r²SCAN single point with electric field gradients (24 atoms, 420 k-points, spin-polarised): 8.6 min on 16 vCPUs (Intel Xeon).", "r²SCAN single point with electric field gradients on a coarser k-mesh as a check (24 atoms, 180 k-points, spin-polarised): 4.9 min on 16 vCPUs (Intel Xeon).", "r²SCAN single point (24 atoms, 210 k-points, spin-polarised): 2.4 min on 16 vCPUs (AMD EPYC).", "Together these used 4.2 vCPU-hours."]}}